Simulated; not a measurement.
{"series": "A film of a wurtzite-type crystal (0001), 8 cation planes thick, at the polar bulk's lattice, between Ti-ended TiN(111) electrodes", "what_changes": "the film", "about": "These values are gathered from the members' own records, and the series may have further members that aren't given here. A pair of members is compared in the methods that have both. The methods disagree on it if two put it in opposite orders, each by more than any stated margin, and it's otherwise too close to tell if one is within that margin. Signs are counted likewise. A percentage is null where the mean size is within the margin. Agreement between methods doesn't show that they're right.", "quantities": [{"quantity": "the electron barrier with the polarisation pointing away from the electrode, where HSE06 was also run in the whole stack, in eV", "methods_and_checks": ["Each is a shorted, periodic stack at 0 K, relaxed in r²SCAN+rVV10 in VASP from one domain, with interfaces that the learned potential PET-MAD proposed. The other methods are single points on that structure. The electrodes are strained onto the film, by amounts and in cells that can differ between members. An alloy is one ordered arrangement. A stack with an electrode of pure Fe, Co or Ni has collinear spin, and any other has no spin, even if it's magnetic. A barrier is the distance from the Fermi level to the film's band edge, extrapolated to its outermost cations along the straight line of the electrostatic potential at its middle's atoms, whose slope is the field. In a polar (001) fluorite that line is fitted with a tail from each face, which falls to 31% a plane, so its field is the one that the middle would have without the faces' distortions. The values with HSE06's edges are r²SCAN+rVV10's, moved by HSE06's shift of the edge in the film's bulk, so for one bulk their changes are r²SCAN+rVV10's own. These ideal interfaces miss our marks against measured ones, which are rough, oxidised and full of defects. Our 52 barriers with HSE06's edges are a mean of 0.6 eV (28%) off, counting three that we couldn't calculate as wholly wrong, and their changes between electrodes 0.47 eV (94%), with 71% of signs right. In GaN the Fermi level always came out too near the valence band, by up to 1.2 eV. In our own tests, HSE06 in the whole stack differed from its edges alone by a mean of 0.15 eV, and by up to 0.7 (25%). An electrode twice as thick moved two stacks' barriers by up to 0.07 eV (3%), and Quantum ESPRESSO matched VASP's PBEsol barriers to a mean of 0.01 eV (under 1%). Faces of nearly the same energy can have very different barriers, and the search can miss a lower one. Between HfO₂, Hf₀.₅Zr₀.₅O₂ and ZrO₂ on one electrode, beyond the usual shift between those films, 30% of the barriers differed by over 0.25 eV (14% of their mean), and the worst by 2.5 eV, which can reverse the change on switching. So such a difference may come from the face that was found, and not from the film or electrode."], "members": [{"member": "AlN", "note": "Its cell has 8 Å², with an electrode strained by up to 4%. The film is reconstructed at the face that the polarisation points towards, which can move a barrier by several tenths of an eV. It has doubts on spin.", "HSE06's edges on r²SCAN+rVV10's line-up": 2.21, "HSE06 in the whole stack": 2.27}, {"member": "Al₀.₆₇Sc₀.₃₃N", "note": "Its cell has 28 Å², with an electrode strained by up to 6%.", "HSE06's edges on r²SCAN+rVV10's line-up": 1.08, "HSE06 in the whole stack": 1.02}, {"member": "GaN", "note": "Its cell has 9 Å², with an electrode strained by up to 7%. The film is reconstructed at the face that the polarisation points towards, which can move a barrier by several tenths of an eV. ", "HSE06's edges on r²SCAN+rVV10's line-up": 0.34, "HSE06 in the whole stack": 0.15}], "agreement": {"margin": 0.05, "HSE06 in the whole stack against HSE06's edges on r²SCAN+rVV10's line-up": {"on_each_member's_sign": {"agree": 3, "disagree": 0}, "on_each_pair's_order": {"agree": 3, "disagree": 0}, "mean_difference": -0.0633, "mean_absolute_difference_as_percent_of_the_mean_size": 8.5, "mean_absolute_difference_in_changes_between_members_as_percent_of_their_mean_size": 13.4}}}, {"quantity": "the electron barrier with the polarisation pointing towards the electrode, where HSE06 was also run in the whole stack, in eV", "methods_and_checks": ["Each is a shorted, periodic stack at 0 K, relaxed in r²SCAN+rVV10 in VASP from one domain, with interfaces that the learned potential PET-MAD proposed. The other methods are single points on that structure. The electrodes are strained onto the film, by amounts and in cells that can differ between members. An alloy is one ordered arrangement. A stack with an electrode of pure Fe, Co or Ni has collinear spin, and any other has no spin, even if it's magnetic. A barrier is the distance from the Fermi level to the film's band edge, extrapolated to its outermost cations along the straight line of the electrostatic potential at its middle's atoms, whose slope is the field. In a polar (001) fluorite that line is fitted with a tail from each face, which falls to 31% a plane, so its field is the one that the middle would have without the faces' distortions. The values with HSE06's edges are r²SCAN+rVV10's, moved by HSE06's shift of the edge in the film's bulk, so for one bulk their changes are r²SCAN+rVV10's own. These ideal interfaces miss our marks against measured ones, which are rough, oxidised and full of defects. Our 52 barriers with HSE06's edges are a mean of 0.6 eV (28%) off, counting three that we couldn't calculate as wholly wrong, and their changes between electrodes 0.47 eV (94%), with 71% of signs right. In GaN the Fermi level always came out too near the valence band, by up to 1.2 eV. In our own tests, HSE06 in the whole stack differed from its edges alone by a mean of 0.15 eV, and by up to 0.7 (25%). An electrode twice as thick moved two stacks' barriers by up to 0.07 eV (3%), and Quantum ESPRESSO matched VASP's PBEsol barriers to a mean of 0.01 eV (under 1%). Faces of nearly the same energy can have very different barriers, and the search can miss a lower one. Between HfO₂, Hf₀.₅Zr₀.₅O₂ and ZrO₂ on one electrode, beyond the usual shift between those films, 30% of the barriers differed by over 0.25 eV (14% of their mean), and the worst by 2.5 eV, which can reverse the change on switching. So such a difference may come from the face that was found, and not from the film or electrode."], "members": [{"member": "AlN", "note": "Its cell has 8 Å², with an electrode strained by up to 4%. The film is reconstructed at the face that the polarisation points towards, which can move a barrier by several tenths of an eV. It has doubts on spin.", "HSE06's edges on r²SCAN+rVV10's line-up": 2.58, "HSE06 in the whole stack": 2.64}, {"member": "Al₀.₆₇Sc₀.₃₃N", "note": "Its cell has 28 Å², with an electrode strained by up to 6%.", "HSE06's edges on r²SCAN+rVV10's line-up": 2.12, "HSE06 in the whole stack": 2.18}, {"member": "GaN", "note": "Its cell has 9 Å², with an electrode strained by up to 7%. The film is reconstructed at the face that the polarisation points towards, which can move a barrier by several tenths of an eV. ", "HSE06's edges on r²SCAN+rVV10's line-up": 1.14, "HSE06 in the whole stack": 1.11}], "agreement": {"margin": 0.05, "HSE06 in the whole stack against HSE06's edges on r²SCAN+rVV10's line-up": {"on_each_member's_sign": {"agree": 3, "disagree": 0}, "on_each_pair's_order": {"agree": 3, "disagree": 0}, "mean_difference": 0.03, "mean_absolute_difference_as_percent_of_the_mean_size": 2.6, "mean_absolute_difference_in_changes_between_members_as_percent_of_their_mean_size": 6.2}}}, {"quantity": "the electron barrier at the top electrode, with the polarisation pointing towards it, with HSE06's band edges, in eV", "methods_and_checks": ["Each is a shorted, periodic stack at 0 K, relaxed in r²SCAN+rVV10 in VASP from one domain, with interfaces that the learned potential PET-MAD proposed. The other methods are single points on that structure. The electrodes are strained onto the film, by amounts and in cells that can differ between members. An alloy is one ordered arrangement. A stack with an electrode of pure Fe, Co or Ni has collinear spin, and any other has no spin, even if it's magnetic. A barrier is the distance from the Fermi level to the film's band edge, extrapolated to its outermost cations along the straight line of the electrostatic potential at its middle's atoms, whose slope is the field. In a polar (001) fluorite that line is fitted with a tail from each face, which falls to 31% a plane, so its field is the one that the middle would have without the faces' distortions. The values with HSE06's edges are r²SCAN+rVV10's, moved by HSE06's shift of the edge in the film's bulk, so for one bulk their changes are r²SCAN+rVV10's own. These ideal interfaces miss our marks against measured ones, which are rough, oxidised and full of defects. Our 52 barriers with HSE06's edges are a mean of 0.6 eV (28%) off, counting three that we couldn't calculate as wholly wrong, and their changes between electrodes 0.47 eV (94%), with 71% of signs right. In GaN the Fermi level always came out too near the valence band, by up to 1.2 eV. In our own tests, HSE06 in the whole stack differed from its edges alone by a mean of 0.15 eV, and by up to 0.7 (25%). An electrode twice as thick moved two stacks' barriers by up to 0.07 eV (3%), and Quantum ESPRESSO matched VASP's PBEsol barriers to a mean of 0.01 eV (under 1%). Faces of nearly the same energy can have very different barriers, and the search can miss a lower one. Between HfO₂, Hf₀.₅Zr₀.₅O₂ and ZrO₂ on one electrode, beyond the usual shift between those films, 30% of the barriers differed by over 0.25 eV (14% of their mean), and the worst by 2.5 eV, which can reverse the change on switching. So such a difference may come from the face that was found, and not from the film or electrode."], "members": [{"member": "AlN", "note": "Its cell has 8 Å², with an electrode strained by up to 4%. The film is reconstructed at the face that the polarisation points towards, which can move a barrier by several tenths of an eV. It has doubts on spin.", "HSE06's edges on r²SCAN+rVV10's line-up": 2.58}, {"member": "Al₀.₆₇Sc₀.₃₃N", "note": "Its cell has 28 Å², with an electrode strained by up to 6%.", "HSE06's edges on r²SCAN+rVV10's line-up": 2.12}, {"member": "Al₀.₈₆B₀.₁₄N", "note": "Its cell has 56 Å², with an electrode strained by up to 2%. The film is reconstructed at the face that the polarisation points towards, which can move a barrier by several tenths of an eV. ", "HSE06's edges on r²SCAN+rVV10's line-up": 2.42}, {"member": "GaN", "note": "Its cell has 9 Å², with an electrode strained by up to 7%. The film is reconstructed at the face that the polarisation points towards, which can move a barrier by several tenths of an eV. ", "HSE06's edges on r²SCAN+rVV10's line-up": 1.14}, {"member": "Ga₀.₆₇Sc₀.₃₃N", "note": "Its cell has 28 Å², with an electrode strained by up to 4%. The film is reconstructed at the face that the polarisation points towards, which can move a barrier by several tenths of an eV. ", "HSE06's edges on r²SCAN+rVV10's line-up": 0.95}, {"member": "ZnO", "note": "Its cell has 63 Å², with an electrode strained by up to 5%. The film is reconstructed at both faces, which can move a barrier by several tenths of an eV. It has doubts on the k-mesh. ", "HSE06's edges on r²SCAN+rVV10's line-up": -0.27}, {"member": "Zn₀.₆₇Mg₀.₃₃O", "note": "Its cell has 27 Å², with an electrode strained by up to 6%. The film is reconstructed at the face that the polarisation points towards, which can move a barrier by several tenths of an eV. It has doubts on the k-mesh. ", "HSE06's edges on r²SCAN+rVV10's line-up": 0.79}]}, {"quantity": "the electron barrier at the top electrode, with the polarisation pointing towards it, in eV", "methods_and_checks": ["Each is a shorted, periodic stack at 0 K, relaxed in r²SCAN+rVV10 in VASP from one domain, with interfaces that the learned potential PET-MAD proposed. The other methods are single points on that structure. The electrodes are strained onto the film, by amounts and in cells that can differ between members. An alloy is one ordered arrangement. A stack with an electrode of pure Fe, Co or Ni has collinear spin, and any other has no spin, even if it's magnetic. A barrier is the distance from the Fermi level to the film's band edge, extrapolated to its outermost cations along the straight line of the electrostatic potential at its middle's atoms, whose slope is the field. In a polar (001) fluorite that line is fitted with a tail from each face, which falls to 31% a plane, so its field is the one that the middle would have without the faces' distortions. These ideal interfaces miss our marks against measured ones, which are rough, oxidised and full of defects. Our 52 barriers with HSE06's edges are a mean of 0.6 eV (28%) off, counting three that we couldn't calculate as wholly wrong, and their changes between electrodes 0.47 eV (94%), with 71% of signs right. In GaN the Fermi level always came out too near the valence band, by up to 1.2 eV. In our own tests, HSE06 in the whole stack differed from its edges alone by a mean of 0.15 eV, and by up to 0.7 (25%). An electrode twice as thick moved two stacks' barriers by up to 0.07 eV (3%), and Quantum ESPRESSO matched VASP's PBEsol barriers to a mean of 0.01 eV (under 1%). Faces of nearly the same energy can have very different barriers, and the search can miss a lower one. Between HfO₂, Hf₀.₅Zr₀.₅O₂ and ZrO₂ on one electrode, beyond the usual shift between those films, 30% of the barriers differed by over 0.25 eV (14% of their mean), and the worst by 2.5 eV, which can reverse the change on switching. So such a difference may come from the face that was found, and not from the film or electrode."]}, {"quantity": "the electron barrier at the top electrode, with the polarisation pointing away from it, with HSE06's band edges, in eV", "methods_and_checks": ["Each is a shorted, periodic stack at 0 K, relaxed in r²SCAN+rVV10 in VASP from one domain, with interfaces that the learned potential PET-MAD proposed. The other methods are single points on that structure. The electrodes are strained onto the film, by amounts and in cells that can differ between members. An alloy is one ordered arrangement. A stack with an electrode of pure Fe, Co or Ni has collinear spin, and any other has no spin, even if it's magnetic. A barrier is the distance from the Fermi level to the film's band edge, extrapolated to its outermost cations along the straight line of the electrostatic potential at its middle's atoms, whose slope is the field. In a polar (001) fluorite that line is fitted with a tail from each face, which falls to 31% a plane, so its field is the one that the middle would have without the faces' distortions. The values with HSE06's edges are r²SCAN+rVV10's, moved by HSE06's shift of the edge in the film's bulk, so for one bulk their changes are r²SCAN+rVV10's own. These ideal interfaces miss our marks against measured ones, which are rough, oxidised and full of defects. Our 52 barriers with HSE06's edges are a mean of 0.6 eV (28%) off, counting three that we couldn't calculate as wholly wrong, and their changes between electrodes 0.47 eV (94%), with 71% of signs right. In GaN the Fermi level always came out too near the valence band, by up to 1.2 eV. In our own tests, HSE06 in the whole stack differed from its edges alone by a mean of 0.15 eV, and by up to 0.7 (25%). An electrode twice as thick moved two stacks' barriers by up to 0.07 eV (3%), and Quantum ESPRESSO matched VASP's PBEsol barriers to a mean of 0.01 eV (under 1%). Faces of nearly the same energy can have very different barriers, and the search can miss a lower one. Between HfO₂, Hf₀.₅Zr₀.₅O₂ and ZrO₂ on one electrode, beyond the usual shift between those films, 30% of the barriers differed by over 0.25 eV (14% of their mean), and the worst by 2.5 eV, which can reverse the change on switching. So such a difference may come from the face that was found, and not from the film or electrode."], "members": [{"member": "AlN", "note": "Its cell has 8 Å², with an electrode strained by up to 4%. The film is reconstructed at the face that the polarisation points towards, which can move a barrier by several tenths of an eV. It has doubts on spin.", "HSE06's edges on r²SCAN+rVV10's line-up": 2.21}, {"member": "Al₀.₆₇Sc₀.₃₃N", "note": "Its cell has 28 Å², with an electrode strained by up to 6%.", "HSE06's edges on r²SCAN+rVV10's line-up": 1.08}, {"member": "Al₀.₈₆B₀.₁₄N", "note": "Its cell has 56 Å², with an electrode strained by up to 2%. The film is reconstructed at the face that the polarisation points towards, which can move a barrier by several tenths of an eV. ", "HSE06's edges on r²SCAN+rVV10's line-up": 1.92}, {"member": "GaN", "note": "Its cell has 9 Å², with an electrode strained by up to 7%. The film is reconstructed at the face that the polarisation points towards, which can move a barrier by several tenths of an eV. ", "HSE06's edges on r²SCAN+rVV10's line-up": 0.34}, {"member": "Ga₀.₆₇Sc₀.₃₃N", "note": "Its cell has 28 Å², with an electrode strained by up to 4%. The film is reconstructed at the face that the polarisation points towards, which can move a barrier by several tenths of an eV. ", "HSE06's edges on r²SCAN+rVV10's line-up": 1.68}, {"member": "ZnO", "note": "Its cell has 63 Å², with an electrode strained by up to 5%. The film is reconstructed at both faces, which can move a barrier by several tenths of an eV. It has doubts on the k-mesh. ", "HSE06's edges on r²SCAN+rVV10's line-up": -0.78}, {"member": "Zn₀.₆₇Mg₀.₃₃O", "note": "Its cell has 27 Å², with an electrode strained by up to 6%. The film is reconstructed at the face that the polarisation points towards, which can move a barrier by several tenths of an eV. It has doubts on the k-mesh. ", "HSE06's edges on r²SCAN+rVV10's line-up": -0.82}]}, {"quantity": "the electron barrier at the top electrode, with the polarisation pointing away from it, in eV", "methods_and_checks": ["Each is a shorted, periodic stack at 0 K, relaxed in r²SCAN+rVV10 in VASP from one domain, with interfaces that the learned potential PET-MAD proposed. The other methods are single points on that structure. The electrodes are strained onto the film, by amounts and in cells that can differ between members. An alloy is one ordered arrangement. A stack with an electrode of pure Fe, Co or Ni has collinear spin, and any other has no spin, even if it's magnetic. A barrier is the distance from the Fermi level to the film's band edge, extrapolated to its outermost cations along the straight line of the electrostatic potential at its middle's atoms, whose slope is the field. In a polar (001) fluorite that line is fitted with a tail from each face, which falls to 31% a plane, so its field is the one that the middle would have without the faces' distortions. These ideal interfaces miss our marks against measured ones, which are rough, oxidised and full of defects. Our 52 barriers with HSE06's edges are a mean of 0.6 eV (28%) off, counting three that we couldn't calculate as wholly wrong, and their changes between electrodes 0.47 eV (94%), with 71% of signs right. In GaN the Fermi level always came out too near the valence band, by up to 1.2 eV. In our own tests, HSE06 in the whole stack differed from its edges alone by a mean of 0.15 eV, and by up to 0.7 (25%). An electrode twice as thick moved two stacks' barriers by up to 0.07 eV (3%), and Quantum ESPRESSO matched VASP's PBEsol barriers to a mean of 0.01 eV (under 1%). Faces of nearly the same energy can have very different barriers, and the search can miss a lower one. Between HfO₂, Hf₀.₅Zr₀.₅O₂ and ZrO₂ on one electrode, beyond the usual shift between those films, 30% of the barriers differed by over 0.25 eV (14% of their mean), and the worst by 2.5 eV, which can reverse the change on switching. So such a difference may come from the face that was found, and not from the film or electrode."], "members": [{"member": "AlN", "note": "Its cell has 8 Å², with an electrode strained by up to 4%. The film is reconstructed at the face that the polarisation points towards, which can move a barrier by several tenths of an eV. It has doubts on spin.", "r²SCAN+rVV10": 2.12, "PBEsol": 1.82, "LDA": 1.94, "RPBE": 1.85, "TASK": 2.73}, {"member": "Al₀.₆₇Sc₀.₃₃N", "note": "Its cell has 28 Å², with an electrode strained by up to 6%.", "r²SCAN+rVV10": 0.74, "PBEsol": 0.56, "LDA": 0.54, "RPBE": 0.64, "TASK": 0.99}, {"member": "Al₀.₈₆B₀.₁₄N", "note": "Its cell has 56 Å², with an electrode strained by up to 2%. The film is reconstructed at the face that the polarisation points towards, which can move a barrier by several tenths of an eV. ", "r²SCAN+rVV10": 1.8, "PBEsol": 1.53, "LDA": 1.64, "RPBE": 1.56, "TASK": 2.36}, {"member": "GaN", "note": "Its cell has 9 Å², with an electrode strained by up to 7%. The film is reconstructed at the face that the polarisation points towards, which can move a barrier by several tenths of an eV. ", "r²SCAN+rVV10": -0.03, "PBEsol": -0.1, "LDA": -0.04, "RPBE": -0.09}, {"member": "Ga₀.₆₇Sc₀.₃₃N", "note": "Its cell has 28 Å², with an electrode strained by up to 4%. The film is reconstructed at the face that the polarisation points towards, which can move a barrier by several tenths of an eV. ", "r²SCAN+rVV10": 1.35, "PBEsol": 1.13, "LDA": 1.18, "RPBE": 1.22}, {"member": "ZnO", "note": "Its cell has 63 Å², with an electrode strained by up to 5%. The film is reconstructed at both faces, which can move a barrier by several tenths of an eV. It has doubts on the k-mesh. ", "r²SCAN+rVV10": -1.22, "PBEsol": -1.27, "LDA": -1.25, "RPBE": -1.2}, {"member": "Zn₀.₆₇Mg₀.₃₃O", "note": "Its cell has 27 Å², with an electrode strained by up to 6%. The film is reconstructed at the face that the polarisation points towards, which can move a barrier by several tenths of an eV. It has doubts on the k-mesh. ", "r²SCAN+rVV10": -1.21, "PBEsol": -1.2, "LDA": -1.19, "RPBE": -1.16}], "agreement": {"margin": 0.05, "all methods": {"on_each_member's_sign": {"agree": 6, "disagree": 0, "too_close_to_tell": 1}, "on_each_pair's_order": {"agree": 20, "disagree": 0, "too_close_to_tell": 1}}, "PBEsol against r²SCAN+rVV10": {"on_each_member's_sign": {"agree": 6, "disagree": 0, "too_close_to_tell": 1}, "on_each_pair's_order": {"agree": 20, "disagree": 0, "too_close_to_tell": 1}, "mean_difference": -0.154, "mean_absolute_difference_as_percent_of_the_mean_size": 13.0, "mean_absolute_difference_in_changes_between_members_as_percent_of_their_mean_size": 8.7}, "LDA against r²SCAN+rVV10": {"on_each_member's_sign": {"agree": 6, "disagree": 0, "too_close_to_tell": 1}, "on_each_pair's_order": {"agree": 20, "disagree": 0, "too_close_to_tell": 1}, "mean_difference": -0.104, "mean_absolute_difference_as_percent_of_the_mean_size": 9.1, "mean_absolute_difference_in_changes_between_members_as_percent_of_their_mean_size": 6.5}, "RPBE against r²SCAN+rVV10": {"on_each_member's_sign": {"agree": 6, "disagree": 0, "too_close_to_tell": 1}, "on_each_pair's_order": {"agree": 20, "disagree": 0, "too_close_to_tell": 1}, "mean_difference": -0.104, "mean_absolute_difference_as_percent_of_the_mean_size": 10.3, "mean_absolute_difference_in_changes_between_members_as_percent_of_their_mean_size": 8.9}, "TASK against r²SCAN+rVV10": {"on_each_member's_sign": {"agree": 3, "disagree": 0}, "on_each_pair's_order": {"agree": 3, "disagree": 0}, "mean_difference": 0.473, "mean_absolute_difference_as_percent_of_the_mean_size": 30.5, "mean_absolute_difference_in_changes_between_members_as_percent_of_their_mean_size": 26.1}}}, {"quantity": "the upward polarisation in the film's middle, as a share of the bulk's at the same strain, after relaxing from the upward state", "methods_and_checks": ["Each is a shorted, periodic stack at 0 K, relaxed in r²SCAN+rVV10 in VASP from one domain, with interfaces that the learned potential PET-MAD proposed. The other methods are single points on that structure. The electrodes are strained onto the film, by amounts and in cells that can differ between members. An alloy is one ordered arrangement. A stack with an electrode of pure Fe, Co or Ni has collinear spin, and any other has no spin, even if it's magnetic. The barriers' changes on switching also miss our mark. Eight are a mean of 0.7 eV (130%) from measured ones, which is worse than guessing no change. SrRuO₃'s screening length on BaTiO₃ is 2.1 and 3.4 times two measured ones. An electrode twice as thick moved two stacks' changes by 0.05 eV (14 and 10%). Faces of nearly the same energy can have very different barriers, and the search can miss a lower one. Between HfO₂, Hf₀.₅Zr₀.₅O₂ and ZrO₂ on one electrode, beyond the usual shift between those films, 30% of the barriers differed by over 0.25 eV (14% of their mean), and the worst by 2.5 eV, which can reverse the change on switching. So such a difference may come from the face that was found, and not from the film or electrode."], "members": [{"member": "AlN", "note": "Its cell has 8 Å², with an electrode strained by up to 4%. The film is reconstructed at the face that the polarisation points towards, which can move a barrier by several tenths of an eV. It has doubts on spin.", "r²SCAN+rVV10": 1.01}, {"member": "Al₀.₆₇Sc₀.₃₃N", "note": "Its cell has 28 Å², with an electrode strained by up to 6%.", "r²SCAN+rVV10": 1.06}, {"member": "Al₀.₈₆B₀.₁₄N", "note": "Its cell has 56 Å², with an electrode strained by up to 2%. The film is reconstructed at the face that the polarisation points towards, which can move a barrier by several tenths of an eV. ", "r²SCAN+rVV10": 1.02}, {"member": "GaN", "note": "Its cell has 9 Å², with an electrode strained by up to 7%. The film is reconstructed at the face that the polarisation points towards, which can move a barrier by several tenths of an eV. ", "r²SCAN+rVV10": 1.01}, {"member": "Ga₀.₆₇Sc₀.₃₃N", "note": "Its cell has 28 Å², with an electrode strained by up to 4%. The film is reconstructed at the face that the polarisation points towards, which can move a barrier by several tenths of an eV. ", "r²SCAN+rVV10": 0.99}, {"member": "ZnO", "note": "Its cell has 63 Å², with an electrode strained by up to 5%. The film is reconstructed at both faces, which can move a barrier by several tenths of an eV. It has doubts on the k-mesh. ", "r²SCAN+rVV10": 1.01}, {"member": "Zn₀.₆₇Mg₀.₃₃O", "note": "Its cell has 27 Å², with an electrode strained by up to 6%. The film is reconstructed at the face that the polarisation points towards, which can move a barrier by several tenths of an eV. It has doubts on the k-mesh. ", "r²SCAN+rVV10": 1.05}]}, {"quantity": "the top electrode's electron barrier with the polarisation pointing away from it, less that with it pointing towards it, in eV", "methods_and_checks": ["Each is a shorted, periodic stack at 0 K, relaxed in r²SCAN+rVV10 in VASP from one domain, with interfaces that the learned potential PET-MAD proposed. The other methods are single points on that structure. The electrodes are strained onto the film, by amounts and in cells that can differ between members. An alloy is one ordered arrangement. A stack with an electrode of pure Fe, Co or Ni has collinear spin, and any other has no spin, even if it's magnetic. A barrier is the distance from the Fermi level to the film's band edge, extrapolated to its outermost cations along the straight line of the electrostatic potential at its middle's atoms, whose slope is the field. In a polar (001) fluorite that line is fitted with a tail from each face, which falls to 31% a plane, so its field is the one that the middle would have without the faces' distortions. A cubic electrode on a perovskite starts from one registry in both polarities, and otherwise each polarity has its own lowest interfaces. A change in their bonding can outweigh the imperfect screening, and reverse the sign. The barriers' changes on switching also miss our mark. Eight are a mean of 0.7 eV (130%) from measured ones, which is worse than guessing no change. SrRuO₃'s screening length on BaTiO₃ is 2.1 and 3.4 times two measured ones. An electrode twice as thick moved two stacks' changes by 0.05 eV (14 and 10%). Faces of nearly the same energy can have very different barriers, and the search can miss a lower one. Between HfO₂, Hf₀.₅Zr₀.₅O₂ and ZrO₂ on one electrode, beyond the usual shift between those films, 30% of the barriers differed by over 0.25 eV (14% of their mean), and the worst by 2.5 eV, which can reverse the change on switching. So such a difference may come from the face that was found, and not from the film or electrode."]}, {"quantity": "the top electrode's effective screening length, in Å", "methods_and_checks": ["Each is a shorted, periodic stack at 0 K, relaxed in r²SCAN+rVV10 in VASP from one domain, with interfaces that the learned potential PET-MAD proposed. The other methods are single points on that structure. The electrodes are strained onto the film, by amounts and in cells that can differ between members. An alloy is one ordered arrangement. A stack with an electrode of pure Fe, Co or Ni has collinear spin, and any other has no spin, even if it's magnetic. A barrier is the distance from the Fermi level to the film's band edge, extrapolated to its outermost cations along the straight line of the electrostatic potential at its middle's atoms, whose slope is the field. In a polar (001) fluorite that line is fitted with a tail from each face, which falls to 31% a plane, so its field is the one that the middle would have without the faces' distortions. The effective screening length is ε₀ times the barrier's change on switching, over the displacement field's. A cubic electrode on a perovskite starts from one registry in both polarities, and otherwise each polarity has its own lowest interfaces. A change in their bonding can outweigh the imperfect screening, and reverse the sign. The barriers' changes on switching also miss our mark. Eight are a mean of 0.7 eV (130%) from measured ones, which is worse than guessing no change. SrRuO₃'s screening length on BaTiO₃ is 2.1 and 3.4 times two measured ones. An electrode twice as thick moved two stacks' changes by 0.05 eV (14 and 10%). Faces of nearly the same energy can have very different barriers, and the search can miss a lower one. Between HfO₂, Hf₀.₅Zr₀.₅O₂ and ZrO₂ on one electrode, beyond the usual shift between those films, 30% of the barriers differed by over 0.25 eV (14% of their mean), and the worst by 2.5 eV, which can reverse the change on switching. So such a difference may come from the face that was found, and not from the film or electrode."]}, {"quantity": "the field along the polarisation, in MV/cm", "methods_and_checks": ["Each is a shorted, periodic stack at 0 K, relaxed in r²SCAN+rVV10 in VASP from one domain, with interfaces that the learned potential PET-MAD proposed. The other methods are single points on that structure. The electrodes are strained onto the film, by amounts and in cells that can differ between members. An alloy is one ordered arrangement. A stack with an electrode of pure Fe, Co or Ni has collinear spin, and any other has no spin, even if it's magnetic. A barrier is the distance from the Fermi level to the film's band edge, extrapolated to its outermost cations along the straight line of the electrostatic potential at its middle's atoms, whose slope is the field. In a polar (001) fluorite that line is fitted with a tail from each face, which falls to 31% a plane, so its field is the one that the middle would have without the faces' distortions. A cubic electrode on a perovskite starts from one registry in both polarities, and otherwise each polarity has its own lowest interfaces. A change in their bonding can outweigh the imperfect screening, and reverse the sign. The barriers' changes on switching also miss our mark. Eight are a mean of 0.7 eV (130%) from measured ones, which is worse than guessing no change. SrRuO₃'s screening length on BaTiO₃ is 2.1 and 3.4 times two measured ones. An electrode twice as thick moved two stacks' changes by 0.05 eV (14 and 10%). Faces of nearly the same energy can have very different barriers, and the search can miss a lower one. Between HfO₂, Hf₀.₅Zr₀.₅O₂ and ZrO₂ on one electrode, beyond the usual shift between those films, 30% of the barriers differed by over 0.25 eV (14% of their mean), and the worst by 2.5 eV, which can reverse the change on switching. So such a difference may come from the face that was found, and not from the film or electrode."]}]}